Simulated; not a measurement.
{"formula": "BaMnO3", "space_group": "P6_3/mmc", "property": "magnetic ground state among collinear orders", "method": {"name": "r²SCAN+U (U = 1.7 eV on Mn)", "program": "dft", "known_error": "On oxides and halides with a U in our tests, it told rightly whether a magnet has a net moment or is an antiferromagnet in 158 of 184, missed measured ordered moments by 0.3 μB on average, and gave an order to 10 of 11 that really have none. Its competing phases and elements may have used any of our builds. Put on one zero, their energies agreed within 0.13 meV per atom in nine of ten, but about one magnetic run in fifty ended in another state."}, "notes": ["The moments are spins alone, and a site's is that within a sphere whose radius is about 0.4 of its atom's shortest bond.", "A label such as Mn1 counts that element's sites, in the structure's order.", "In our tests on oxides, the gap in r²SCAN with a U missed measured ones by 0.5 eV on average, and was about as often too wide as too narrow."], "caution": "Some of these results are doubtful; see the notes after them.", "values": {"magnetic_order": "antiferromagnetic", "kind_of_order_is_decided_in_this_method": true, "net_moment_μB_per_formula_unit": 0.0, "site_moments_μB": {"Mn1": [2.57, -2.57], "Mn2": [2.52, -2.52], "O3": [0.04, -0.04]}, "list_of_orders": [{"order": "the ground state's order (spins opposed in all of the Mn2–Mn2 pairs at 2.48 Å, all of the Mn1–Mn2 pairs at 2.49 Å, all of the Mn1–Mn1 pairs at 3.84 Å and all at 7.46 Å)", "energy_meV_per_magnetic_atom": -68}, {"order": "spins opposed in all of the Mn2–Mn2 pairs at 2.48 Å, all of the Mn1–Mn2 pairs at 2.49 Å, 2/3 of the Mn1–Mn1 pairs at 3.84 Å and all at 7.46 Å", "energy_meV_per_magnetic_atom": -61}, {"order": "spins opposed in all of the Mn2–Mn2 pairs at 2.48 Å, half of the Mn1–Mn2 pairs at 2.49 Å, all of the Mn1–Mn1 pairs at 3.84 Å and none at 7.46 Å", "energy_meV_per_magnetic_atom": -59}, {"order": "parallel spins", "energy_meV_per_magnetic_atom": 0}]}, "structure": {"cell": {"a": 5.682, "c": 18.809}, "sites": [["Ba", "2a", 0, 0, 0], ["Ba", "2b", 0, 0, 0.25], ["Ba", "4f", "1/3", "2/3", 0.1278], ["Mn", "4f", "1/3", "2/3", 0.5531], ["Mn", "4f", "1/3", "2/3", 0.6849], ["O", "6g", 0.5, 0, 0], ["O", "6h", 0.5178, 0.0356, 0.25], ["O", "12k", 0.1866, 0.3732, 0.6205]], "relaxed_in": "r²SCAN+U (U = 1.7 eV on Mn)", "starting_structure": "a measured one from the Crystallography Open Database"}, "ground_state": {"method": "r²SCAN+U", "program": "dft", "energy_above_hull_meV_per_atom": 0}, "notes_on_the_results": {"notes": ["By their coarse meshes of k-points, the list's energies can be several meV off.", "Spins are opposed in all of the Mn2–Mn2 pairs at 2.45 Å and in all of the Mn1–Mn2 pairs at 2.48 Å. The spins form alternating (001) layers, 2.0 to 2.5 Å apart. The pairs that O bridges at over 140° are Mn–O–Mn at 3.84 Å (180°), all opposed.", "This is the lowest state found from 49 collinear starts. The list's distances and energies, per Mn, are from rougher runs with fewer k-points, on the structure relaxed from parallel spins. With the two compared states relaxed and with the full k-points, this state lies 71 meV per Mn below parallel spins. The list leaves out further states, from −59 up."]}}